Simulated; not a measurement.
{"material": "ZnO with Na on 4.17% of the cation sites and Y on 4.17% of the cation sites, stress-free", "series": ["ZnO with 2 Na on cation sites and 2 X on cation sites, in a cell of 48 formula units, stress-free: the element X changes", "ZnO with n Na on cation sites and n Y on cation sites, in a cell of 48 formula units, stress-free: the number n changes"], "method": "Plane-wave PAW DFT in our DFT code, with static nuclei, in a neutral periodic cell of 48 formula units, Zn44Na2Y2O48. Structures were searched with the learned potential PET-MAD, which also proposed the steps, and relaxed on r²SCAN+rVV10's forces at the k-point (¼, ¼, ¼). Values in r²SCAN, PBEsol and LDA are each relaxed again in that functional, on its own lattice, and HSE06's are single points on the r²SCAN+rVV10 structures. Energies, gaps and charges are taken on four k-points that include Γ, after a search for lower electronic states, which also tries spin in the main method, and in the others if the gap is narrow. A gap is between the last filled and the first empty level there, a defect's included. The smooth cutoff is centred at 570 eV, or 510 eV in HSE06. The cell's size and c/a are free, and it keeps its hexagonal or cubic shape. The cations are in one fixed quasi-random arrangement. Coordinations are Hoppe's effective ones, with their weighted bond lengths. The layered structure is the wurtzite's own cell, relaxed with each column's mean buckling held at zero, so it needn't be a minimum. Rock salt and zinc blende have a quasi-random arrangement of their own. Two cells' levels are lined up by the mean electrostatic potential at their O atoms. There is no vibrational, surface or interface energy.", "known_errors": ["The checks against measurements give mean differences, for r²SCAN+rVV10 unless another method is named. Our marks were set beforehand. A value's is in brackets, and changes between compositions or stresses have to be within 50% of their size, with 80% going the right way.", "The lattice constant a, against AlScN and GaScN films: 0.8% off on 13 values (mark 1%); the changes are 31% off; 9 of 9 go the right way. This met our marks.", "The ratio c/a, against AlScN, AlBN, GaScN and ZnMgO films: 0.9% off on 20 values (mark 1.5%); the changes are 33% off; 12 of 12 go the right way. This met our marks.", "The HSE06 gap, against AlScN, AlBN, AlYN and ZnMgO films: 12% off on 13 values (mark 10%); the changes are 39% off; 7 of 8 go the right way. This missed our marks.", "The dopant's share past which rock salt is lower than wurtzite, against where it first appears in films: 33% off on 4 values (mark 25%). This missed our marks. It's 49% against 35 to 40% in AlScN, 37% against 58% in ZnMgO, and 19% against 30% in AlCrN.", "Other dopants weren't checked, nor the effects of vacancies or strain.", "VASP's r²SCAN+rVV10 differs by 1% on 7 energies (of 339 meV per formula unit on average).", "In undoped crystals, on 33 energies (of 350 meV per formula unit on average), the differences from the RPA are 3% for r²SCAN+rVV10, 5% for r²SCAN, 9% for PBEsol, 6% for LDA and 4% for HSE06.", "A doped cell's stress-free phases are searched twice, the second time harder. So a lower form may remain.", "Another quasi-random arrangement of the dopants changed 36 energies between phases by 5% on average, and 27 meV per formula unit at most."], "energy_over_the_wurtzite_phase_meV_per_formula_unit": {"layered hexagonal (held flat)": {"r²SCAN+rVV10": 84.4, "r²SCAN": 95.2, "PBEsol": 97.5, "LDA": 97.7, "HSE06": 106.5, "methods_agree_on_the_sign": "yes"}, "rock salt": {"r²SCAN+rVV10": 101.1, "r²SCAN": 154.1, "PBEsol": 168.7, "LDA": 155.6, "HSE06": 210.3, "methods_agree_on_the_sign": "yes"}, "zinc blende": {"r²SCAN+rVV10": 34.0, "r²SCAN": 34.1, "PBEsol": 28.8, "LDA": 28.8, "HSE06": 39.2, "methods_agree_on_the_sign": "yes"}}, "lowest_of_these": {"r²SCAN+rVV10": "wurtzite", "r²SCAN": "wurtzite", "PBEsol": "wurtzite", "LDA": "wurtzite", "HSE06": "wurtzite"}, "changes": {"from": "ZnO, stress-free", "the layered hexagonal (held flat) phase's energy over the wurtzite phase's, in meV per formula unit": {"r²SCAN+rVV10": -23.2, "r²SCAN": -23.6, "PBEsol": -24.2, "LDA": -26.7, "HSE06": -24.7, "methods_agree_on_the_sign": "yes"}, "the rock salt phase's energy over the wurtzite phase's, in meV per formula unit": {"r²SCAN+rVV10": -50.6, "r²SCAN": -51.8, "PBEsol": -55.5, "LDA": -61.1, "HSE06": -53.1, "methods_agree_on_the_sign": "yes"}, "the zinc blende phase's energy over the wurtzite phase's, in meV per formula unit": {"r²SCAN+rVV10": 16.6, "r²SCAN": 16.1, "PBEsol": 14.8, "LDA": 15.6, "HSE06": 16.3, "methods_agree_on_the_sign": "yes"}, "the wurtzite phase's gap, in eV": {"r²SCAN+rVV10": 0.12, "r²SCAN": 0.12, "PBEsol": 0.14, "LDA": 0.13, "HSE06": 0.08, "methods_agree_on_the_sign": "yes"}, "the wurtzite phase's last filled and first empty levels, in eV": {"HSE06": [-0.06, 0.02]}}, "phases": {"wurtzite": {"search": "PET-MAD relaxed 51 starts, of which 51 kept this phase, and r²SCAN+rVV10 refined 2.", "r²SCAN+rVV10": {"a_A": 3.266, "c_A": 5.198, "c_over_a": 1.591, "mean_u": 0.3839, "least_and_most_buckling_of_a_column_A": [0.48, 0.65], "volume_per_cation_site_A3": 24.01, "by_element": {"Zn": {"coordination": 4.0, "bond_A": 1.969, "bader_charge_e": 1.28}, "Na": {"coordination": 4.0, "bond_A": 2.208, "bader_charge_e": 0.85}, "Y": {"coordination": 4.0, "bond_A": 2.142, "bader_charge_e": 2.16}, "O": {"coordination": 3.9, "bond_A": 1.978, "bader_charge_e": -1.3}}}, "r²SCAN": {"a_A": 3.277, "c_A": 5.215}, "PBEsol": {"a_A": 3.269, "c_A": 5.218}, "LDA": {"a_A": 3.227, "c_A": 5.156}, "gap_eV": {"r²SCAN+rVV10": 1.33, "r²SCAN": 1.38, "PBEsol": 0.86, "LDA": 0.94, "HSE06": 2.65}}, "layered hexagonal (held flat)": {"r²SCAN+rVV10": {"a_A": 3.448, "c_A": 4.471, "c_over_a": 1.297, "mean_u": 0.5, "least_and_most_buckling_of_a_column_A": [0.0, 0.0], "volume_per_cation_site_A3": 23.01, "by_element": {"Zn": {"coordination": 4.4, "bond_A": 2.025, "bader_charge_e": 1.3}, "Na": {"coordination": 4.8, "bond_A": 2.226, "bader_charge_e": 0.85}, "Y": {"coordination": 4.9, "bond_A": 2.175, "bader_charge_e": 2.16}, "O": {"coordination": 4.3, "bond_A": 2.036, "bader_charge_e": -1.32}}}, "r²SCAN": {"a_A": 3.454, "c_A": 4.498}, "PBEsol": {"a_A": 3.447, "c_A": 4.505}, "LDA": {"a_A": 3.408, "c_A": 4.437}, "gap_eV": {"r²SCAN+rVV10": 1.42, "r²SCAN": 1.47, "PBEsol": 0.95, "LDA": 1.04, "HSE06": 2.68}, "last_filled_and_first_empty_levels'_shifts_from_the_wurtzite_phase_eV": {"HSE06": [0.01, 0.03]}}, "rock salt": {"search": "PET-MAD relaxed 51 starts, of which 51 kept this phase, and r²SCAN+rVV10 refined 2.", "r²SCAN+rVV10": {"a_A": 4.292, "volume_per_cation_site_A3": 19.77, "by_element": {"Zn": {"coordination": 5.9, "bond_A": 2.13, "bader_charge_e": 1.33}, "Y": {"coordination": 6.0, "bond_A": 2.232, "bader_charge_e": 2.17}, "Na": {"coordination": 6.0, "bond_A": 2.276, "bader_charge_e": 0.85}, "O": {"coordination": 5.9, "bond_A": 2.139, "bader_charge_e": -1.34}}}, "r²SCAN": {"a_A": 4.306}, "PBEsol": {"a_A": 4.302}, "LDA": {"a_A": 4.249}, "gap_eV": {"r²SCAN+rVV10": 1.71, "r²SCAN": 1.7, "PBEsol": 1.03, "LDA": 1.25, "HSE06": 2.9}, "last_filled_and_first_empty_levels'_shifts_from_the_wurtzite_phase_eV": {"HSE06": [0.02, 0.27]}}, "zinc blende": {"search": "PET-MAD relaxed 51 starts, of which 51 kept this phase, and r²SCAN+rVV10 refined 2.", "r²SCAN+rVV10": {"a_A": 4.581, "volume_per_cation_site_A3": 24.04, "by_element": {"Zn": {"coordination": 4.0, "bond_A": 1.967, "bader_charge_e": 1.27}, "Y": {"coordination": 4.0, "bond_A": 2.134, "bader_charge_e": 2.14}, "Na": {"coordination": 3.9, "bond_A": 2.193, "bader_charge_e": 0.85}, "O": {"coordination": 3.9, "bond_A": 1.977, "bader_charge_e": -1.29}}}, "r²SCAN": {"a_A": 4.596}, "PBEsol": {"a_A": 4.59}, "LDA": {"a_A": 4.532}, "gap_eV": {"r²SCAN+rVV10": 0.94, "r²SCAN": 0.97, "PBEsol": 0.49, "LDA": 0.58, "HSE06": 2.12}, "last_filled_and_first_empty_levels'_shifts_from_the_wurtzite_phase_eV": {"HSE06": [0.39, -0.14]}}}, "r²SCAN+rVV10_structure_of_the_wurtzite_phase": {"cell_A": [[9.799, 0.0, 0.0], [0.0, 11.315, 0.0], [0.0, 0.0, 10.396]], "fractional_positions": {"Zn": "0.0010 0.0025 0.9978; 0.1667 0.2494 0.9955; 0.0020 0.1668 0.2506; 0.1558 0.4126 0.2431; 0.9996 0.9980 0.5004; 0.1598 0.2456 0.5027; 0.0004 0.1667 0.7486; 0.1659 0.4167 0.7563; 0.9978 0.5008 0.9993; 0.1644 0.7510 0.9973; 0.0061 0.6674 0.2544; 0.1650 0.9191 0.2480; 0.9905 0.4993 0.5061; 0.1619 0.7567 0.5029; 0.0007 0.6646 0.7492; 0.1662 0.9176 0.7507; 0.3316 0.0019 0.9961; 0.5002 0.2457 0.9988; 0.3300 0.1695 0.2492; 0.5070 0.4044 0.2384; 0.5074 0.2434 0.4992; 0.3343 0.1641 0.7469; 0.3312 0.5006 0.0136; 0.4934 0.7538 0.9896; 0.3258 0.6762 0.2480; 0.4958 0.9258 0.2480; 0.5018 0.7577 0.5123; 0.3290 0.6665 0.7528; 0.4988 0.9207 0.7502; 0.6677 0.0006 0.9983; 0.8335 0.2475 0.9992; 0.6701 0.1618 0.2490; 0.8381 0.4090 0.2524; 0.6696 0.9970 0.5002; 0.8329 0.2470 0.5011; 0.6661 0.1638 0.7477; 0.8346 0.4134 0.7518; 0.6685 0.4949 0.9952; 0.8406 0.7550 0.9941; 0.8401 0.9244 0.2522; 0.6754 0.4965 0.5128; 0.8361 0.7514 0.5090; 0.6693 0.6678 0.7580; 0.8354 0.9192 0.7498", "Na": "0.3354 0.0064 0.4941; 0.4977 0.4139 0.7622", "Y": "0.3328 0.4935 0.4814; 0.6661 0.6719 0.2457", "O": "0.0013 0.0042 0.1870; 0.1638 0.2505 0.1853; 0.9971 0.1636 0.4405; 0.1432 0.4104 0.4338; 0.0003 0.0010 0.6909; 0.1662 0.2519 0.6930; 0.0000 0.1677 0.9386; 0.1673 0.4192 0.9475; 0.9954 0.5034 0.1902; 0.1631 0.7519 0.1871; 0.9981 0.6639 0.4442; 0.1512 0.9113 0.4325; 0.0002 0.4985 0.6946; 0.1643 0.7508 0.6925; 0.0003 0.6655 0.9397; 0.1649 0.9162 0.9430; 0.3299 0.0038 0.1890; 0.5032 0.2400 0.1897; 0.3315 0.1959 0.4326; 0.5234 0.4110 0.4329; 0.3313 0.9974 0.7062; 0.5011 0.2346 0.6843; 0.3325 0.1681 0.9401; 0.4963 0.4165 0.9750; 0.3329 0.5008 0.2162; 0.4850 0.7586 0.1817; 0.3347 0.6805 0.4396; 0.5192 0.9077 0.4312; 0.3170 0.5071 0.6846; 0.5000 0.7487 0.7011; 0.3300 0.6634 0.9443; 0.5006 0.9194 0.9423; 0.6699 0.9962 0.1882; 0.8349 0.2467 0.1897; 0.6722 0.1613 0.4382; 0.8331 0.4127 0.4411; 0.6686 0.9963 0.6906; 0.8335 0.2485 0.6911; 0.6678 0.1661 0.9393; 0.8351 0.4142 0.9426; 0.6732 0.4912 0.1899; 0.8488 0.7586 0.1870; 0.6674 0.6648 0.4527; 0.8348 0.9126 0.4408; 0.6812 0.5078 0.6968; 0.8349 0.7516 0.6976; 0.6679 0.6681 0.9559; 0.8347 0.9194 0.9399"}}, "run_times": ["one phase's search with PET-MAD, and its r²SCAN+rVV10 relaxations in our DFT code, 6 runs (96 atoms): 118 to 211 s each on 8 vCPUs (AMD EPYC 9755, Intel Xeon, Intel Xeon 6975P-C).", "one route's r²SCAN+rVV10 relaxations and elastic bands in our DFT code, with starts and steps from PET-MAD (96 atoms): 815 s on 8 vCPUs (AMD EPYC 9755).", "r²SCAN+rVV10 single points in our DFT code, with a search for lower electronic states and Bader charges (96 atoms): 1,190 s on 8 vCPUs (AMD EPYC 9755).", "the phases, bands and saddle relaxed again in r²SCAN, in our DFT code, with steps from PET-MAD (96 atoms): 488 s on 8 vCPUs (AMD EPYC 9755).", "r²SCAN single points in our DFT code, with a search for lower electronic states (96 atoms): 760 s on 8 vCPUs (Intel Xeon Platinum 8488C).", "the phases, bands and saddle relaxed again in PBEsol, in our DFT code, with steps from PET-MAD (96 atoms): 605 s on 8 vCPUs (AMD EPYC 9755).", "PBEsol single points in our DFT code, with a search for lower electronic states (96 atoms): 279 s on 8 vCPUs (AMD EPYC 9755).", "the phases, bands and saddle relaxed again in LDA, in our DFT code, with steps from PET-MAD (96 atoms): 400 s on 8 vCPUs (AMD EPYC 9755).", "LDA single points in our DFT code, with a search for lower electronic states (96 atoms): 218 s on 8 vCPUs (Intel Xeon 6975P-C).", "HSE06 single points in our DFT code, with a search for lower electronic states (96 atoms): 65 s on one H100."]}